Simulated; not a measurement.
{"formula": "BaYNiSe3", "space_group": "Cmcm", "property": "band gap", "method": {"name": "HSE06, without phonons or spin–orbit coupling", "program": "dft", "known_error": "In our tests on 44 magnetic insulators of 3d metals, HSE06 missed the measured gap, mostly an edge of absorption, by 0.7 eV on average, and was usually too wide."}, "notes": ["Whether the gap is direct is judged in the zone of the magnetic cell, which is twice as large as the crystal's primitive cell and folds its bands.", "HSE06 can open a false gap in a magnetic chalcogenide, pnictide or intermetallic compound of V, Cr, Fe, Co or Ni that is really a metal, or make a real gap far too wide: in one of our tests three times the measured one.", "The remaining notes are on the crystal's structure and ground state.", "Without a U, r²SCAN+rVV10 can turn an insulating sulfide or selenide with moments into a metal, as r²SCAN did GaV₄S₈ in our tests, though most such metals had no gap in HSE06 either.", "r²SCAN+rVV10 can give a metal moments that are too large, or that the real one lacks, and can choose the wrong order."], "caution": "The crystal's structure or ground state is in some doubt; see the notes after the results.", "structure": {"cell": {"a": 4.133, "b": 13.879, "c": 10.553}, "sites": [["Ba", "4c", 0, 0.2547, 0.25], ["Y", "4a", 0, 0, 0], ["Ni", "4c", 0, 0.5296, 0.25], ["Se", "4c", 0, 0.9333, 0.25], ["Se", "8f", 0, 0.3656, 0.5647]], "relaxed_in": "r²SCAN+rVV10", "starting_structure": "a calculated one from the Alexandria database"}, "values": {"band_gap_eV": 1.04, "gap_type": "indirect", "least_direct_gap_eV": 1.24}, "ground_state": {"method": "r²SCAN+rVV10", "program": "dft", "energy_above_hull_meV_per_atom": 50, "band_gap_eV": 0.0, "magnetic_order": "antiferromagnetic", "kind_of_order_is_decided_in_this_method": false}, "notes_on_the_results": {"notes": ["The structure was relaxed as a metal's, since r²SCAN+rVV10 leaves it no gap.", "The remaining notes are on the crystal's structure and ground state.", "The magnetic order is undecided, since the lowest states are too close to rank with confidence.", "In its magnetic order, a distortion strains the crystal by up to 0.9% and shifts atoms by up to 0.07 Å, which is averaged out in the structure that is given."]}, "run_times": {"this_property": ["HSE06 single point with band energies (24 atoms, 20 k-points, bands at 5 k-points, spin-polarised): 3.0 min on 32 vCPUs (AMD EPYC)."]}}